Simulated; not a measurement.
{"formula": "Ba3In2TeO9", "space_group": "P-3m1", "property": "electric field gradients and quadrupole couplings", "method": {"name": "r²SCAN", "program": "dft", "known_error": "In our tests on 74 crystals, 83 quadrupole couplings of various elements lay typically 10% from the measured ones, and within 25% four times in five, though small ones can be far off."}, "notes": ["The gradients are for atoms at rest. Vzz is the tensor's principal value of largest size. A coupling is the size of eQVzz/h, for the isotope's tabulated quadrupole moment Q (Stone, IAEA, INDC(NDS)-0833, 2021). A site's number counts its element's sites in the structure's order.", "Spin–orbit coupling is left out, which can move the gradients at and beside In and Te. In our tests it moved some heavy elements' by next to nothing, and Bi's in Bi₂Se₃ by over half.", "The remaining notes are on the crystal's structure and ground state.", "The gap of an oxide of Zn, Cd, In or tetravalent Sn in r²SCAN is often half the real one."], "caution": "The crystal's structure or ground state is in some doubt; see the notes after the results.", "structure": {"cell": {"a": 5.902, "c": 7.222}, "sites": [["Ba", "1a", 0, 0, 0], ["Ba", "2d", "1/3", "2/3", 0.3149], ["In", "2d", "1/3", "2/3", 0.8348], ["Te", "1b", 0, 0, 0.5], ["O", "3e", 0.5, 0, 0], ["O", "6i", 0.1554, 0.8446, 0.6537]], "relaxed_in": "r²SCAN", "starting_structure": "a calculated one, made by putting other elements into a structure from the Materials Project or the Crystallography Open Database and relaxing it with the learned potential PET-OMat"}, "values": {"sites": {"Ba1": {"Vzz_1e21_V_per_m2": 3.44, "asymmetry": 0.0, "isotope": "137Ba", "quadrupole_coupling_size_MHz": 19.6, "highest_NQR_line_MHz": 9.82}, "Ba2": {"Vzz_1e21_V_per_m2": -2.03, "asymmetry": 0.0, "isotope": "137Ba", "quadrupole_coupling_size_MHz": 11.6, "highest_NQR_line_MHz": 5.79}, "In": {"Vzz_1e21_V_per_m2": 3.23, "asymmetry": 0.0, "Vzz_axis": "along c", "isotope": "115In", "quadrupole_coupling_size_MHz": 60.4, "highest_NQR_line_MHz": 10.1}, "Te": {"Vzz_1e21_V_per_m2": 0.95, "asymmetry": 0.0}, "O1": {"Vzz_1e21_V_per_m2": 8.24, "asymmetry": 0.02, "isotope": "17O", "quadrupole_coupling_size_MHz": 5.1, "highest_NQR_line_MHz": 1.53}, "O2": {"Vzz_1e21_V_per_m2": 13.2, "asymmetry": 0.0, "isotope": "17O", "quadrupole_coupling_size_MHz": 8.18, "highest_NQR_line_MHz": 2.45}}}, "ground_state": {"method": "r²SCAN", "program": "dft", "energy_above_hull_meV_per_atom": 9, "magnetic_order": "none"}, "notes_on_the_results": {"notes": ["By Löwdin's projections, In's p orbital along the axis of Vzz holds 0.41 electrons, and the two across it 0.42 each on average. These counts move charge from anions to cations, so they compare only between sites with like neighbours, and to about 0.03 electron. In our tests an imbalance of under 0.2 electron followed the gradient poorly.", "The remaining notes are on the crystal's structure and ground state.", "The crystal lies 9 meV per atom above another structure of this formula, one built by analogy with a form of Ba₃In₂WO₉, in space group Immm."]}, "run_times": {"this_property": ["r²SCAN single point with electric field gradients (15 atoms, 240 k-points): 14 s on 4 vCPUs (AMD EPYC).", "r²SCAN single point (15 atoms, 240 k-points): 19 s on 4 vCPUs (AMD EPYC).", "Together these used 2.2 vCPU-minutes."]}}